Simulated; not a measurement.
{"formula": "YAgTe2", "space_group": "P-42_1m", "property": "point defect", "of": {"defect": "Zr on Y's site"}, "method": {"name": "r²SCAN+rVV10 supercell at one k-point, searched from several starting structures in PBEsol, corrected for its size, and set against HSE06's band edges", "program": "VASP 6.6.1, with our DFT code for the band edges and the permittivity, and pydefect 0.10.1 for the correction", "known_error": "Twenty donors' levels were 0.15 eV from measured ones on average, but the seven deeper than 0.1 eV were 0.4 off and the worst 1.4; formation energies were 0.5 eV off for Schottky and Frenkel pairs, nearly all in halides, and a like calculation of neutral oxygen vacancies was 0.8 eV off."}, "notes": ["Charges from +1 to −1 were calculated, in a supercell of 48 atoms whose images lie 10.1 Å apart. There, at one mean-value k-point, away from Γ, VASP relaxed eleven defect structures with PBEsol, and then, with r²SCAN+rVV10, the best at each charge that the defect held. A relaxation stops, often at its first step in the second functional, once it is predicted to gain under 4 meV more in the first or 8 meV in the second, and that gain is counted. One that runs out of steps may have up to 50 meV left. The size correction (after Kumagai and Oba) uses a static permittivity of 16.3 to 17.8 by axis.", "Where Zr has a partly filled d or f shell, its levels are less sure, since r²SCAN misplaces such a shell.", "The remaining notes are on the crystal's structure and ground state.", "r²SCAN+rVV10 puts Cu's and Ag's filled d levels too high, so such a compound's gap is typically 0.6 to 1.1 eV too narrow, and can close."], "caution": "The crystal's structure or ground state is in some doubt; see the notes after the results.", "values": {"host_band_gap_eV": 1.45, "stable_charges": [1, 0, -1], "transition_levels": [{"charges": "+1/0", "above_valence_band_eV": 0.77, "below_conduction_band_eV": 0.68}, {"charges": "0/-1", "above_valence_band_eV": 1.38, "below_conduction_band_eV": 0.07}], "formation_energy_with_fermi_level_at_valence_band_top_eV": {"+1": 0.23, "0": 1.0, "-1": 2.38}, "formation_energy_with_fermi_level_in_mid_gap_eV": 0.95, "growth_for_these_energies": {"favours_the_defect": "most", "chemical_potentials_from_elements_at_0_K_eV": {"Zr": -2.68, "Y": -3.85}, "in_equilibrium_with": ["elemental Ag", "solid Ag₂Te from the Materials Project", "solid Y₂Te₃ from the Materials Project", "solid ZrTe₂ from the Materials Project"]}, "unpaired_electrons": {"+1": 0, "0": 1, "-1": 2}, "capture_of_a_carrier": {"charge_before": 0, "captures": "hole", "zero_phonon_line_eV": 0.77, "relaxation_energy_eV": 0.17, "mean_phonon_energy_meV": 17, "huang_rhys_factor": 9.7, "classical_barrier_to_nonradiative_capture_eV": 0.54, "emission_peak_if_radiative_eV": 0.6, "emission_width_at_300_K_eV": 0.22}}, "structure": {"cell": {"a": 7.114, "c": 4.633}, "sites": [["Ag", "2a", 0, 0, 0], ["Y", "2c", 0, 0.5, 0.2001], ["Te", "4e", 0.2026, 0.7026, 0.7129]], "relaxed_in": "r²SCAN+rVV10", "starting_structure": "a calculated one from the Materials Project"}, "ground_state": {"method": "r²SCAN+rVV10", "program": "our DFT code", "energy_above_hull_meV_per_atom": 2, "magnetic_order": "none"}, "notes_on_the_results": {"notes": ["Aligned by the mean electrostatic potential, HSE06's valence-band top lies 0.23 eV below r²SCAN+rVV10's, and its conduction-band bottom 0.15 eV above r²SCAN+rVV10's, whose gap is 1.06 eV with the supercell's settings. These values leave out spin–orbit coupling, which narrows the ground state's gap by 0.03 eV. Unless it is said below, a deep level stays put while those edges move, so its depth changes by that edge's shift.", "At a charge of +1, it has 6 Te at 2.88 to 3.04 Å and 4 Ag at 3.65 to 3.71 Å, where Y had 6 Te at 3.02 to 3.13 Å and 4 Ag at 3.68 Å. At a charge of 0, with one unpaired electron and 82% of the atoms' spin on one Zr, it has 6 Te at 2.97 to 3.08 Å and 4 Ag at 3.63 to 3.70 Å, where Y had 6 Te at 3.02 to 3.13 Å and 4 Ag at 3.68 Å. At a charge of −1, with two unpaired electrons and 73% of the atoms' spin on one Zr, it has 6 Te at 2.98 to 3.05 Å and 4 Ag at 3.62 to 3.73 Å, where Y had 6 Te at 3.02 to 3.13 Å and 4 Ag at 3.68 Å.", "These energies put the crystal 2 meV per atom above its competing phases of other formulas, which is within the functional's error, so it is taken as level with them, which narrows the chemical potentials' range or fixes them.", "At a charge of 0 the defect can capture a hole from the valence-band top, which frees 0.77 eV. The atoms then move, by 2.3 amu^½ Å in mass-weighted distance, and give 0.17 eV to phonons, so the emission peaks at 0.60 eV. Of that relaxation, 0.07 eV is the correction for the cell's size, mostly for the ions' polarisation beyond it. The motion and its forces are only those within the cell. By the forces that set off that motion, the phonons' mean energy is 17 meV, and so the Huang–Rhys factor is 9.7. That makes the band 0.13 eV wide at half its height in the cold, and 0.22 eV at 300 K. The two states' parabolas cross 0.54 eV up, which is the classical barrier to capture without light. Any error in HSE06's gap passes into these energies. Stiff modes rule the phonons' mean energy, so the Huang–Rhys factor is a lower bound. This isn't the light of a transition within Zr's own d or f shells, which wasn't calculated. In our tests in GaN, this method's emission peaks were 0.15 to 0.9 eV too low.", "The level (0/−1) lies inside r²SCAN's own conduction band, and would leave the gap if it moved with that edge to HSE06's. The level (0/−1) lies so near the conduction-band bottom that the charge −1 may not be stable. Each charge's spin was chosen at a k-point that splits degenerate levels, and in PBEsol unless another came close there, so a higher one may be the true one. Only the nearest neighbours are listed, so longer bonds may be left out.", "The remaining notes are on the crystal's structure and ground state.", "Only estimates put some other structures of this formula higher, so one may still be lower. They rest on stored DFT results in our DFT code's r²SCAN, shifted by a fit to the scale of our DFT code's r²SCAN+rVV10. Only the shift depends on structures that a learned potential relaxed."]}, "run_times": {"this_property": ["Our DFT code, r²SCAN single point, 2 runs (8 atoms): 10 s (48 k-points) and 25 s (160 k-points) on 4 vCPUs.", "Our DFT code, r²SCAN single point with band energies, 5 runs (8 atoms): from 9 s (48 k-points, bands at 6 k-points) to 16 s (48 k-points, bands at 46 k-points) on 4 vCPUs, summing to 64 s.", "Our DFT code, HSE06 single point with band energies (8 atoms, 64 k-points, bands at 2 k-points): 65 s on 16 vCPUs (AMD EPYC).", "Our DFT code, r²SCAN DFPT Γ-point phonons, permittivity and Born charges with their ground state (8 atoms, 90 k-points, further k-points of its own for the field's response): 65 s on 16 vCPUs (AMD EPYC).", "pydefect, finite-size charge corrections, 19 runs: 2 to 4 s each on 4 vCPUs, summing to 44 s.", "Its runs, timed or not, include those on the perfect crystal, and any on an element, but not those behind its hull of competing phases."]}}